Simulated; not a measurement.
{"formula": "V2Ir3Pt", "space_group": "Cmmm", "property": "Mössbauer parameters", "of": {"nucleus": "193Ir"}, "method": {"name": "r²SCAN", "program": "dft", "known_error": "These runs use the DFT code's usual PAW data, as the ground state did."}, "notes": ["The hyperfine field rests on the calculated magnetic order, leaves out its orbital and dipolar parts, which can be as large, and isn't given as a value. It has hardly been tested at this nucleus, and may be several times off.", "Spin–orbit coupling is left out, which can move the gradients at and beside Ir and Pt. In our tests it moved some heavy elements' by next to nothing, and Bi's in Bi₂Se₃ by over half.", "The gradients are those of the magnetic state, whose order, uneven filling of the orbitals or slight distortion can give a site a gradient or an asymmetry that the structure's symmetry forbids.", "The remaining notes are on the crystal's structure and ground state.", "r²SCAN can give a metal moments that are too large, or that the real one lacks, and can choose the wrong order."], "structure": {"cell": {"a": 3.865, "b": 11.608, "c": 3.741}, "sites": [["V", "4i", 0, 0.3344, 0], ["Ir", "2c", 0.5, 0, 0.5], ["Ir", "4j", 0, 0.1688, 0.5], ["Pt", "2a", 0, 0, 0]], "relaxed_in": "r²SCAN", "starting_structure": "a calculated one from the Alexandria database"}, "values": {"sites": {"Ir1": {"isomer_shift_mm_per_s": 0.5, "quadrupole_splitting_mm_per_s": -0.89, "Vzz_1e21_V_per_m2": -5.77, "asymmetry": 0.04, "Vzz_axis": "along a", "contact_hyperfine_field_T": null}, "Ir2": {"isomer_shift_mm_per_s": 0.79, "quadrupole_splitting_mm_per_s": 1.06, "Vzz_1e21_V_per_m2": 6.66, "asymmetry": 0.44, "Vzz_axis": "along c", "contact_hyperfine_field_T": null}}, "mean_isomer_shift_mm_per_s": 0.7}, "ground_state": {"method": "r²SCAN", "program": "dft", "energy_above_hull_meV_per_atom": 75, "magnetic_order": "ferromagnetic"}, "notes_on_the_results": {"notes": ["The parameters are for atoms at rest. Velocities are for the γ ray of 73 keV. The splitting has the sign of eQVzz, for the ground level's tabulated quadrupole moment Q of +751 mb (Stone, IAEA, INDC(NDS)-0833, 2021). A site's number counts its element's sites in the structure's order.", "At Ir1 the calculation gives a contact hyperfine field of −19.2 T, counted as positive along the crystal's net spin moment.", "At Ir2 the calculation gives a contact hyperfine field of −31.1 T, counted as positive along the crystal's net spin moment.", "By Löwdin's projections in the DFT code, Ir1's d orbitals hold 7.98 electrons, and dxy + dx²−y² − (dxz + dyz)/2 − dz² is +0.05, with z along the axis of Vzz; Ir2's d orbitals hold 7.94 electrons, and dxy + dx²−y² − (dxz + dyz)/2 − dz² is −0.05, with z along the axis of Vzz. These counts move charge from anions to cations, so they compare only between sites with like neighbours, and to about 0.03 electron. A positive imbalance makes Vzz more positive, but uneven p orbitals, which aren't counted, often outweigh it.", "The isomer shift is against Ir metal, from the density at the nucleus by a straight line that is fitted to the measured shifts of 7 sites. So few sites make the known error itself unsure, and five of them are complex ions, which we calculated in salts of our own choice."]}, "run_times": {"this_property": ["r²SCAN single point with electric field gradients (6 atoms, 4,500 k-points, spin-polarised): 2.3 min on 16 vCPUs (Intel Xeon).", "r²SCAN single point with electric field gradients on a coarser k-mesh as a check (6 atoms, 2,112 k-points, spin-polarised): 80 s on 4 vCPUs (Intel Xeon).", "r²SCAN single point (6 atoms, 1,080 k-points, spin-polarised): 2.4 min on 4 vCPUs (Intel Xeon).", "Together these used 52 vCPU-minutes."]}}